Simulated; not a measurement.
{"formula": "NiPt5", "space_group": "Cmmm", "property": "magnetic moments under pressure", "method": {"name": "r²SCAN, from cells of slightly less and more volume with the shape and atoms relaxed, at 0 K", "program": "dft", "known_error": "In our tests of r²SCAN on three strongly magnetic metals, the net moment's fall with pressure was within 12% of the measured one in two of them, but three times too small in YFe₂, and in 29 crystals whose d ln m/d ln V was 1 or more, another meta-GGA found no magnetic order in half, and typically differed by a factor of two in the rest."}, "notes": ["The values leave out spin–orbit coupling.", "The remaining notes are on the crystal's structure and ground state.", "r²SCAN can give a metal moments that are too large, or that the real one lacks, and can choose the wrong order."], "caution": "Some of these results are doubtful; see the notes after them.", "values": {"log_moment_slope_with_log_volume": 1.02, "hydrostatic_bulk_modulus_GPa": 235}, "structure": {"cell": {"a": 2.706, "b": 14.102, "c": 4.699}, "sites": [["Ni", "2a", 0, 0, 0], ["Pt", "2c", 0.5, 0, 0.5], ["Pt", "4i", 0, 0.342, 0], ["Pt", "4j", 0, 0.1655, 0.5]], "relaxed_in": "r²SCAN", "starting_structure": "a calculated one from the Alexandria database"}, "ground_state": {"method": "r²SCAN", "program": "dft", "energy_above_hull_meV_per_atom": 44, "magnetic_order": "antiferromagnetic"}, "notes_on_the_results": {"notes": ["With 2% less and more volume (steps of 0.02 in ln V), and the shape and atoms relaxed, in the same magnetic order, the pressure changes by +4.95 and −4.44 GPa, which is a bulk modulus of 235 GPa. Each 1% of volume changes a by 0.21%, b by 0.41% and c by 0.38%.", "The integral of the spin density's size, which is 0.32 μB per atom, changes by −2.02% when squeezed and by +2.05% when stretched, so d ln m/d ln V is 1.02.", "In this method a strain lowers the structure's energy, so it is mechanically unstable, and these results are for it with its symmetry kept.", "The remaining notes are on the crystal's structure and ground state.", "The crystal's relaxation moved far from the starting structure.", "The crystal's relaxation began in space group Amm2 with 6 atoms in the primitive cell, and ended within 0.03 Å of the higher symmetry of space group Cmmm.", "Another structure of this formula, one from Alexandria in space group Cmmm too but with its atoms arranged differently, lies 44 meV per atom below the crystal."]}, "run_times": {"this_property": ["r²SCAN relaxation in a fixed cell, 6 runs (12 atoms, 486 k-points, spin-polarised): from 31 s (2 steps) to 95 s (4 steps) on 16 vCPUs, summing to 5.0 min."]}}